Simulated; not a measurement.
{"formula": "La8CoAu2", "space_group": "C2/m", "property": "Bader charges", "method": {"name": "r²SCAN, with Bader's analysis of the density", "program": "our DFT code", "known_error": "In our tests on over 100 crystals, our DFT code's and VASP's mean charges of an element differed by 0.01 e in the median, and by about 0.3 e at most, in perchlorates, where our DFT code's match a calculation with all the electrons."}, "notes": ["Sites are numbered by element in the order of the structure's list, and are given only where an element's atoms differ by 0.05 e or more.", "A Bader charge is not an oxidation state: in a salt it's usually smaller, and in an alloy it also counts how the atoms share the space.", "Our own script averages the atoms' charges, and gives any maximum of the density on a bond between two like atoms of a non-metal or metalloid to those atoms.", "Electrons between the atoms, as in an electride, count as an atom's unless the density has a maximum there.", "The values leave out spin–orbit coupling.", "The remaining notes are on the crystal's structure and ground state.", "r²SCAN puts the magnetic metals Cr, Fe and Co too low in energy beside many of their compounds, so one that has been made can seem unstable, most of all where that element is among its competing phases.", "r²SCAN can give a metal moments that are too large, or that the real one lacks, and can choose the wrong order."], "values": {"mean_charges_e": {"La": 0.66, "Co": -1.58, "Au": -1.84}, "charges_of_unlike_sites_e": {"La1": 0.34, "La2": 1.0, "La3": 0.5, "La4": 0.79}, "mean_basin_volumes_Å3": {"La": 32.9, "Co": 25.5, "Au": 35.0}}, "structure": {"cell": {"a": 19.367, "b": 3.987, "c": 9.312, "beta": 93.53}, "sites": [["La", "4i", 0.0905, 0, 0.5134], ["La", "4i", 0.1535, 0, 0.9916], ["La", "4i", 0.2766, 0, 0.6621], ["La", "4i", 0.4951, 0, 0.807], ["Co", "2a", 0, 0, 0], ["Au", "4i", 0.3361, 0, 0.2651]], "relaxed_in": "r²SCAN", "starting_structure": "a calculated one from the Alexandria database"}, "ground_state": {"method": "r²SCAN", "program": "our DFT code", "energy_above_hull_meV_per_atom": 48, "magnetic_order": "ferromagnetic", "kind_of_order_is_decided_in_this_method": false}, "run_times": {"this_property": ["Our DFT code, r²SCAN single point with Bader charges, 2 runs (11 atoms, 270 k-points, spin-polarised): 2.1 to 6.0 min each on 16 vCPUs (AMD EPYC)."]}}